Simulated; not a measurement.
{"property": "capture of carriers at a defect's level", "host": "zircon, ZrSiO₄", "formula": "ZrSiO4", "space_group": "I4_1/amd", "defect": "a vacancy of Zr", "symbol": "v_Zr", "level": "(+1/0)", "series": ["Capture at the levels of v_Zr in zircon, ZrSiO₄", "Capture at the (+1/0) level of v_Zr in zircon, ZrSiO₄, alone and with a neighbouring defect", "Capture at the (+1/0) level of defects on a site of Zr in zircon, ZrSiO₄", "Capture at the (+1/0) level of a vacancy on a cation's site, in several hosts"], "method": "Every value is calculated by DFT, and not measured, in our plane-wave PAW DFT code. Each is under its method's name: the screened hybrid HSE06; DD-r²SCAN, which is r²SCAN with a share of 1/ε∞ = 0.257 of unscreened exact exchange; the middle-range hybrid HISS; or plain r²SCAN, whose gap is too narrow. The cell has 180 sites, on r²SCAN's lattice, with one mean-value k-point and smooth cutoffs centred on 510 eV (HSE06 and HISS) and 540 eV (DD-r²SCAN and r²SCAN). Each charge's start came from a search of many sites, shapes and spins in r²SCAN and HSE06, on an earlier build, or from further HSE06 relaxations that bettered it. HSE06 relaxed those starts. To find two states that a downhill path joins, one charge's structure is then given the other charge and relaxed. Each method relaxed both states at those spins, and followed each along the line through the minima, with closed shells kept unpolarised. Lower electronic states were searched for at both minima's structures, and not at the other points. The points take a looser SCF tolerance than the default, which moved a test's energy by under 0.2 meV. Where the carrier leaves its orbital on the defect, the difference of the two curves is extended as a straight line. Levels have Kumagai and Oba's correction (Phys. Rev. B 89, 195205), and count from that method's own band edges. The ions beyond the cell are added, as a second vibration that a point charge displaces, to the relaxation energies, Huang–Rhys factors, light, barriers and cross-sections. Cross-sections follow Alkauskas, Yan and Van de Walle (Phys. Rev. B 90, 075202), on each method's anharmonic curves. All take HSE06's electron–phonon coupling with the bands within 26 meV of the edge, uncorrected for the cell's charge, and a point charge's Sommerfeld factor at HSE06's harmonic mean mass. That analysis is by our own code. There is no spin–orbit coupling, dispersion term, vibrational entropy or narrowing of the gap by vibrations.", "lab_check": {"result": "This kind missed most of the marks that were set before it was compared with measurements. Only its levels passed. The figures are HSE06's, mostly for Si, Ge and GaN, and no gate oxide or silicon nitride was checked.", "levels": "Passed in HSE06 and DD-r²SCAN, and missed in the other two. 55 of 57 were found, and missed by 0.13 eV on average (10% of the gap), and by up to 0.67. DD-r²SCAN's missed by 0.13, HISS's by 0.18 and r²SCAN's by 0.28. Differences within a host missed by 0.14 eV, which is 90% of their mean size, though those over 0.2 eV had the right sign in 93% of pairs. The only three in oxides (Ga₂O₃ and ZnO) were all about 0.4 eV too shallow (34 to 71% of their depth). HSE06's gaps of GaN and AlN are 8% too narrow, and the other hybrids' 5 to 16% too wide. Oxides' gaps may be further off.", "relaxation_energies": "Missed. 20 were too large by 0.17 eV on average (53% of the measured mean), as an offset and not a factor, and the other hybrids' were larger still. In GaN about 0.07 eV of that comes from how the measured ones are defined. Changes within a host were good to 28%, and those over 0.1 eV had the right sign in 96% of pairs. Ten phonon energies were 37% too low, largely as they leave out the ions beyond the cell.", "light": "Missed. All 16 energies were too low, by 0.45 eV on average (17%; DD-r²SCAN's missed by 12% and HISS's by 11%) and by up to 1.3 in ZnO, though changes over 0.2 eV within a host all had the right sign. Ten widths in GaN were within 11% on average, but their order was unreliable.", "cross_sections": "Missed badly. 30 of 44 got a value. The 16 that release under three times their relaxation energy were off by a median factor of 10, and by up to 10⁵. The other 14 were off by a median factor of about 6,000, and by up to 10¹⁰ or more, nearly all too low, as were all 7 at attractive centres.", "barriers": "Missed. The cross-sections' own had a value for only 11, which missed by 0.02 eV on average, or as much as their size. Of the 16 classical barriers on the curves, 8 were under 0.1 eV, and the rest were 0.12 to 2.3 eV. So a high barrier or a small cross-section here doesn't show that the real capture is slow."}, "known_error": "A random sample, of 69 levels of 25 defects, was repeated in HSE06 in a cell about twice as large, at one k-point. In gaps over 2 eV the levels moved by 0.3% of the gap on average, the relaxation energies by 1.5% of their mean and the barriers by 5% of theirs. In narrower gaps those were 1.3%, 7% and 27%, the last mostly in a few cases. Cross-sections typically moved under twofold, but at worst by over 10⁵ (in Ge). By the later, fuller set of those repeats, about one in nine distances between the minima, and one in seven Huang–Rhys factors, moved by 10% or more. Searching 26 crossings in all coordinates changed their barriers by about 20% of their mean, and lowered 5 by over 0.1 eV. In a small cell, VASP's HSE06 repeated 172 sums of the two relaxation energies to 0.3% of their mean in the wider gaps, and to 0.5% in the narrower. In one more it ended in another electronic state, and was 55% higher. A barrier that rests on an extended curve is rough. Searching 61 defects again, with three times the random moves, found a lower state at 7 of their 183 stable charges (4%).", "definitions": "Q is the mass-weighted distance along the straight line from the higher charge's minimum (x = 0) to the lower's (x = 1). A charge's relaxation energy is its energy at the other's structure above its own minimum. Its phonon energy is from the cell's curvature along Q about that minimum, and its Huang–Rhys factor counts the phonons in its relaxation. A barrier on the curves is the least classical energy at which the two states meet, with the carrier at its band's edge. Tunnelling or a crossing off the line can make a real activation energy far lower, and a repulsive centre's field adds to it. Marcus's is (released − λ)²/4λ, for the mean relaxation energy λ, where the two are within twofold. A capture is inverted if it releases more than the final charge's relaxation energy. Light's energies are vertical ones, between the level and that band's edge. They're given where they lie in the gap and both charges keep the carrier on the defect, and don't show that it glows. A width is at half height, for a Gaussian. It takes one vibration along the line for all those in the cell, and so is narrower than they would give wherever soft and stiff ones both take part. A cross-section is for direct capture by many phonons alone, into one final structure, and is the coefficient over √(3kT/m), with the density-of-states mass. It leaves out capture through excited or hydrogen-like states, other vibrations, Auger capture and light, so a real one can be far larger. The carrier is taken to be in its band, though many oxides trap holes by themselves. A host's atom between the sites, with an empty site beside it, has sometimes just swung aside by about 1 Å, with its bonds whole. A small v is a vacancy.", "notes_with_values_in_HSE06_unless_they_name_another_method": ["Some of these results are doubtful; see the notes after them."], "band_gap_eV": {"HSE06": 6.46, "DD-r²SCAN": 7.68, "HISS": 7.42, "r²SCAN": 5.24}, "level_above_valence_band_eV": {"HSE06": 1.09, "DD-r²SCAN": 1.86, "HISS": 1.75, "r²SCAN": 0.36}, "distance_between_the_minima_u½Å": {"HSE06": 2.17, "DD-r²SCAN": 2.21, "HISS": 2.22, "r²SCAN": 1.87}, "longest_move_of_an_atom_Å": {"HSE06": 0.18, "DD-r²SCAN": 0.19, "HISS": 0.19, "r²SCAN": 0.15}, "part_of_each_relaxation_energy_from_ions_beyond_the_cell_eV": 0.29, "states": [{"charge": 1, "net_spin_μB": 1, "structure_in_HSE06": "One O lies between the sites, with 2 O at 1.41 to 1.43 Å. An 8-fold site of Zr is empty, 1.07 Å from the O. A 3-fold site of O is empty, 1.91 Å from the O. The two empty sites are 2.14 Å apart. Of the host's other atoms, these have drawn together: Si–O from 3.31 to 1.74 Å. Of the host's other atoms, these have drawn apart: O–Zr from 2.27 to 3.18 Å.", "relaxation_is_a_rough_one_from_an_extended_curve_in": "r²SCAN", "relaxation_energy_eV": {"HSE06": 1.14, "DD-r²SCAN": 1.48, "HISS": 1.63, "r²SCAN": 0.64}, "phonon_energy_meV": {"HSE06": 43, "DD-r²SCAN": 44, "HISS": 45, "r²SCAN": 34}, "Huang_Rhys_factor": {"HSE06": 23.0, "DD-r²SCAN": 30.0, "HISS": 32.0, "r²SCAN": 13.0}}, {"charge": 0, "net_spin_μB": 0, "structure_in_HSE06": "One O lies between the sites, with 2 O at 1.41 to 1.42 Å. An 8-fold site of Zr is empty, 1.06 Å from the O. A 3-fold site of O is empty, 1.93 Å from the O. The two empty sites are 2.14 Å apart. Of the host's other atoms, these have drawn together: Si–O from 3.31 to 1.74 Å. Of the host's other atoms, these have drawn apart: O–Zr from 2.27 to 3.17 Å.", "relaxation_energy_eV": {"HSE06": 1.52, "DD-r²SCAN": 1.63, "HISS": 1.68, "r²SCAN": 1.17}, "phonon_energy_meV": {"HSE06": 52, "DD-r²SCAN": 53, "HISS": 54, "r²SCAN": 50}, "Huang_Rhys_factor": {"HSE06": 27.0, "DD-r²SCAN": 28.0, "HISS": 29.0, "r²SCAN": 21.0}}], "electron_capture": {"reaction": "v_Zr(+1) + e⁻ → v_Zr(0)", "centre": "attractive", "energy_released_eV": {"HSE06": 5.37, "DD-r²SCAN": 5.82, "HISS": 5.67, "r²SCAN": 4.87}, "barrier_rests_on_an_extended_curve_in": "r²SCAN", "barrier_on_the_curves_eV": {"HSE06": "over 2.5", "DD-r²SCAN": "over 2.5", "HISS": "over 2.5", "r²SCAN": "over 2.5"}, "Marcus's_barrier_eV": {"HSE06": "over 2.5", "DD-r²SCAN": "over 2.5", "HISS": 2.43, "r²SCAN": "over 2.5"}, "emitted_light_eV": {"HSE06": 3.84, "DD-r²SCAN": 4.19, "HISS": 3.98, "r²SCAN": 3.71}, "its_width_at_0_K_eV": {"HSE06": 0.67, "DD-r²SCAN": 0.69, "HISS": 0.7, "r²SCAN": 0.64}, "absorbed_light_that_frees_the_carrier_eV": {"DD-r²SCAN": 7.3, "HISS": 7.29}, "doubts_on_the_cross_section": "In HSE06 the capture releases over three times its relaxation energy, where one vibration gives far too little, and other routes usually take over. An attractive centre often captures much faster through its hydrogen-like states.", "direct_multiphonon_cross_section_at_300_K_cm²": {"HSE06": "under 1e-24", "DD-r²SCAN": "under 1e-24", "HISS": "under 1e-24", "r²SCAN": "under 1e-24"}, "in_HSE06": {"coupling_eV_per_u½Å": 0.0065, "coupling_taken_at": "v_Zr(+1)", "Sommerfeld_factor_at_300_K": 23.0}}, "hole_capture": {"reaction": "v_Zr(0) + h⁺ → v_Zr(+1)", "centre": "neutral", "energy_released_eV": {"HSE06": 1.09, "DD-r²SCAN": 1.86, "HISS": 1.75, "r²SCAN": 0.36}, "barrier_rests_on_an_extended_curve_in": "HSE06, DD-r²SCAN, HISS and r²SCAN", "barrier_on_the_curves_eV": {"HSE06": 0.01, "DD-r²SCAN": 0.02, "HISS": 0.0, "r²SCAN": 0.04}, "Marcus's_barrier_eV": {"HSE06": 0.01, "DD-r²SCAN": 0.02, "HISS": 0.0, "r²SCAN": 0.08}, "emitted_light_eV": {"DD-r²SCAN": 0.38, "HISS": 0.12}, "absorbed_light_that_frees_the_carrier_eV": {"HSE06": 2.62, "DD-r²SCAN": 3.48, "HISS": 3.43, "r²SCAN": 1.53}, "doubts_on_the_cross_section": "A value over 1.1e-14 cm² passes what s-wave scattering allows at 300 K, so it only shows that the capture is very fast.", "direct_multiphonon_cross_section_at_300_K_cm²": {"HSE06": 3.2e-14, "DD-r²SCAN": 2.4e-14, "HISS": 3.5e-14, "r²SCAN": 1.3e-14}, "its_range_among_the_hybrids_in_decades": 0.2, "in_HSE06": {"coupling_eV_per_u½Å": 0.043, "coupling_taken_at": "v_Zr(+1)", "Sommerfeld_factor_at_300_K": 1.0, "coefficient_at_300_K_cm³_per_s": 1.9e-07, "cross_section_cm²": {"150 K": 4.8e-14, "450 K": 2.4e-14}, "its_activation_energy_near_300_K_eV": -0.02}}, "agreement_between_methods": {"the_level_lies": {"in the gap's lower half": "HSE06, DD-r²SCAN, HISS and r²SCAN"}, "the_lower_barrier_on_the_curves_is": {"the hole's": "HSE06, DD-r²SCAN, HISS and r²SCAN"}, "the_electron's_capture_is": {"inverted": "HSE06, DD-r²SCAN, HISS and r²SCAN"}, "the_hole's_capture_is": {"not inverted": "HSE06 and r²SCAN", "inverted": "DD-r²SCAN and HISS"}, "range_of_λ_among_the_hybrids_as_percent_of_its_mean": 22}, "atoms_in_HSE06": {"orbital_that_takes_the_carrier": "By Löwdin's projections at x = 0.5 and one k-point, which can make like atoms differ, it has 72% on O4 (mostly p), and 3% on the half of the atoms that is furthest from the defect.", "bonds_and_near_distances_that_change_most_Å_from_+1_to_0": ["O4–Zr2 2.379 → 2.053", "O7–O4 2.996 → 3.176", "O8–O4 2.962 → 3.138", "Zr2–O15 2.306 → 2.478", "Zr2–O14 2.254 → 2.389", "Si3–O4 1.693 → 1.585", "O4–O3 3.176 → 3.275", "O12–Zr3 2.321 → 2.229", "O13–Zr4 2.137 → 2.052"], "columns": "atom | place at x = 0, in Å from the defect's middle | move to x = 1, in Å | moments at x = 0 and 1, in μB | Bader charges likewise", "nearest_atoms": ["O1 | -0.43 0.29 -0.54 | 0.01 0.03 -0.01 | 0.00 0.00 | 0.06 0.06", "O2 | -0.13 -0.23 -1.82 | 0.00 0.00 0.00 | 0.00 0.00 | -0.84 -0.85", "O3 | -1.80 0.69 -0.45 | 0.00 -0.01 0.00 | 0.00 0.00 | -0.89 -0.89", "O4 | 0.15 3.00 0.53 | 0.03 0.13 -0.11 | 0.83 0.00 | -0.86 -1.49", "O5 | 2.39 0.84 -0.32 | 0.01 -0.02 -0.01 | 0.00 0.00 | -1.51 -1.51", "Zr1 | 0.19 -2.58 -1.50 | 0.00 0.00 0.00 | 0.00 0.00 | 2.81 2.80", "O6 | 0.21 -3.65 0.56 | 0.00 0.00 0.00 | 0.00 0.00 | -1.57 -1.57", "Si1 | 0.21 -3.11 2.07 | 0.00 -0.01 0.01 | 0.00 0.00 | 3.29 3.29", "O7 | 1.53 0.92 2.19 | 0.01 -0.04 0.01 | 0.01 0.00 | -1.50 -1.50", "O8 | -1.13 0.89 2.17 | 0.01 -0.01 -0.01 | 0.00 0.00 | -1.50 -1.49", "O9 | 0.22 2.35 -2.08 | 0.01 -0.01 -0.04 | 0.00 0.00 | -1.51 -1.52", "Si2 | 0.18 1.06 -2.97 | 0.01 -0.01 -0.01 | 0.00 0.00 | 3.29 3.29", "O10 | -1.03 -2.26 2.61 | 0.00 -0.01 0.01 | 0.00 0.00 | -1.52 -1.53", "O11 | 1.46 -2.27 2.63 | 0.00 0.00 0.00 | 0.00 0.00 | -1.52 -1.53", "Zr2 | 0.21 4.26 -1.49 | -0.01 -0.07 0.14 | 0.00 0.00 | 2.81 2.81", "Si3 | 0.21 4.31 1.60 | 0.00 -0.06 -0.05 | 0.04 0.00 | 3.29 3.30", "O12 | -1.84 4.18 -1.00 | -0.07 0.06 -0.05 | 0.03 0.00 | -1.52 -1.53", "O13 | 0.22 5.46 0.47 | 0.00 0.09 0.08 | 0.02 0.00 | -1.53 -1.52", "O14 | -0.98 4.33 -3.40 | -0.02 -0.02 -0.01 | 0.00 0.00 | -1.53 -1.54", "O15 | 1.50 4.36 -3.40 | 0.03 -0.01 -0.03 | 0.00 0.00 | -1.53 -1.53", "Zr3 | -3.08 4.22 -2.96 | 0.02 0.01 0.00 | 0.00 0.00 | 2.82 2.82", "Zr4 | 0.23 7.55 0.04 | 0.00 -0.02 0.00 | 0.00 0.00 | 2.82 2.81"]}, "curves_in_HSE06": {"columns": "x | Q in u½Å | the cell's energy in eV above its own minimum, of v_Zr(+1) | of v_Zr(0). Brackets mark a point that the curve leaves out, as one charge's electrons are changing their state there or before it, and a dash one that wasn't obtained.", "points": ["-1.65 | -3.58 | 2.600 | 7.016", "-1.20 | -2.60 | 1.395 | 5.057", "-0.78 | -1.68 | 0.592 | 3.456", "-0.37 | -0.80 | 0.135 | 2.166", "0.00 | 0.00 | 0.000 | 1.229", "0.25 | 0.54 | 0.065 | 0.723", "0.50 | 1.08 | 0.259 | 0.338", "0.75 | 1.63 | 0.559 | 0.089", "1.00 | 2.17 | (0.843) | 0.000", "1.32 | 2.86 | (1.120) | 0.167", "1.59 | 3.45 | – | 0.632", "1.85 | 4.02 | – | 1.437", "2.11 | 4.57 | – | 2.645"]}, "host_crystal": {"primitive_cell_Å": ["3.3114 3.3114 2.9940", "-3.3114 -3.3114 2.9940", "3.3114 -3.3114 -2.9940"], "supercell_matrix": [[-3, -2, -2], [2, 0, -1], [0, -1, 2]], "nearest_image_Å": 13.8, "means_over_directions_in_r²SCAN": {"optical_permittivity": 3.89, "static_permittivity": 12.4, "mean_longitudinal_optical_phonon_meV": 97}, "masses_of_one_band_and_valley_in_HSE06": {"electron": {"density_of_states": 4.3, "harmonic_mean": 3.1}, "hole": {"density_of_states": 3.8, "harmonic_mean": 2.2}}}, "notes_on_the_results": {"notes_with_values_in_HSE06_unless_they_name_another_method": ["In r²SCAN the search's lowest v_Zr(0) had a net spin of 2 μB, but that method's values here are at HSE06's spin.", "In HSE06 and DD-r²SCAN the carrier changes its orbital on the defect between the minima. The curves keep to one orbital, so barriers beyond that change are less sure."]}, "run_times": ["HSE06 relaxation and search for lower electronic states in our DFT code, 3 runs (179 atoms): 29 to 34 s each on one H100.", "HSE06 in our DFT code: both charges' relaxations, the points of both curves, and the searches for lower electronic states (179 atoms): 211 s on one H100.", "HSE06 relaxation of the perfect supercell, and band edges in the primitive cell, in our DFT code (180 atoms): 14 s on one H100.", "HSE06 electron–phonon couplings with the band edges in our DFT code (179 atoms): 225 s on one H100.", "DD-r²SCAN in our DFT code: both charges' relaxations, the points of both curves, and the searches for lower electronic states (179 atoms): 350 s on one H100.", "DD-r²SCAN relaxation of the perfect supercell, and band edges in the primitive cell, in our DFT code (180 atoms): 16 s on one H100.", "HISS in our DFT code: both charges' relaxations, the points of both curves, and the searches for lower electronic states (179 atoms): 339 s on one H100.", "HISS relaxation of the perfect supercell, and band edges in the primitive cell, in our DFT code (180 atoms): 27 s on one H100.", "r²SCAN in our DFT code: both charges' relaxations, the points of both curves, and the searches for lower electronic states (179 atoms): 1,184 s on 32 vCPUs (AMD EPYC 9755).", "r²SCAN relaxation of the perfect supercell, and band edges in the primitive cell, in our DFT code (180 atoms): 18 s on 32 vCPUs (AMD EPYC)."]}